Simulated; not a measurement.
{"formula": "K2S2O7", "space_group": "C2/c", "property": "spin–orbit splittings at the band edges", "method": {"name": "r²SCAN with spin–orbit coupling", "program": "dft", "known_error": "In our tests on 11 semiconductors with no atom heavier than tellurium, r²SCAN's split-off energies were typically 5% under the measured ones (in Carrier and Wei, arXiv:cond-mat/0403409), while its gaps are usually too narrow, and its spin splittings have had only one test against measurement (Sakano et al., arXiv:1205.3005)."}, "notes": ["The bands, and so the gap, were made self-consistent with spin–orbit coupling, with no atom moved.", "The crystal has an inversion, which with time reversal keeps every level twofold, so no band's spins are split.", "Coordinates of k are in the reciprocal axes of the conventional cell.", "The remaining notes are on the crystal's structure and ground state.", "The gap in r²SCAN is typically 20 to 30% too narrow, by our tests."], "structure": {"cell": {"a": 12.313, "b": 7.302, "c": 7.287, "beta": 93.51}, "sites": [["K", "8f", 0.1469, 0.1479, 0.3567], ["S", "8f", 0.1026, 0.3188, 0.8608], ["O", "4e", 0, 0.5757, 0.25], ["O", "8f", 0.0568, 0.2108, 0.0045], ["O", "8f", 0.1525, 0.2056, 0.725], ["O", "8f", 0.1681, 0.473, 0.9238]], "relaxed_in": "r²SCAN", "starting_structure": "a calculated one from the Materials Project"}, "values": {"r²SCAN_gap_without_the_coupling_eV": 6.28, "r²SCAN_gap_with_the_coupling_eV": 6.28, "valence_top_at": "near k = (0.33, 0.44, 0.25)", "conduction_bottom_at": "Γ", "valence_spin_splitting_meV": 0, "valence_spin_splitting_coefficient_α_eV_Å": 0, "conduction_spin_splitting_meV": 0, "conduction_spin_splitting_coefficient_α_eV_Å": 0}, "ground_state": {"method": "r²SCAN", "program": "dft", "energy_above_hull_meV_per_atom": 0, "magnetic_order": "none"}, "notes_on_the_results": {"notes": ["Without the coupling, neither edge is a threefold level that lies clear of the other bands, so no split-off energy is given."]}, "run_times": {"this_property": ["r²SCAN+SOC single point with band energies (22 atoms, 36 k-points, with a search for the band edges over many further k-points): 20 s on 16 vCPUs (AMD EPYC)."]}}